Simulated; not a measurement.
{"formula": "Rb2LaCeTe4", "space_group": "P2/m", "property": "effective masses", "method": {"name": "r²SCAN+rVV10 without spin–orbit coupling or phonons, as the bare bands' conductivity masses, averaged over each edge's carriers at 300 K", "program": "The DFT code and BoltzTraP2 26.3.1"}, "notes": ["A carrier's mass is the harmonic mean over directions.", "The distance to the next band is the least at one k-point, among the states within 0.1 eV of the edge.", "Spin–orbit coupling on its heavy atoms can change the masses markedly.", "The moments are held in their order, which a real crystal may have lost at 300 K. Another order, even of nearly the same energy, can halve or double a heavy mass.", "Values are capped at 50 mₑ. A heavier mass is only rough, and the interpolation's noise can make it far too light.", "The remaining notes are on the crystal's structure and ground state.", "r²SCAN leaves the 4f electron of trivalent Ce at the Fermi level, which can make an insulator a metal. A partly filled 4f shell has several states in r²SCAN, and a calculation can end in one that is up to 0.1 eV per atom above the lowest.", "r²SCAN+rVV10 can choose the wrong magnetic order, or give one to a crystal that really has none."], "caution": "Some of these results are doubtful; see the notes after them.", "values": {"electron_mass_mₑ": 26, "electron_masses_by_direction_mₑ": {"along b": 13, "along a": 33, "normal to the ab plane": "over 50"}, "electron_density_of_states_mass_mₑ": 16, "effective_density_of_conduction_states_at_300_K_per_cm3": 1.6e+21, "distance_to_the_next_conduction_band_of_its_spin_eV": 0.0, "hole_mass_mₑ": "over 50", "hole_masses_by_direction_mₑ": {"at 16° from c": "over 50", "at 16° from the normal to the bc plane": "over 50", "along b": "over 50"}, "hole_density_of_states_mass_mₑ": 24, "effective_density_of_valence_states_at_300_K_per_cm3": 2.9e+21, "distance_to_the_next_valence_band_of_its_spin_eV": 0.8}, "structure": {"cell": {"a": 8.127, "b": 4.692, "c": 8.837, "beta": 107.84}, "sites": [["Rb", "1a", 0, 0, 0], ["Rb", "1e", 0.5, 0.5, 0], ["La", "1f", 0, 0.5, 0.5], ["Ce", "1g", 0.5, 0, 0.5], ["Te", "2m", 0.2386, 0, 0.7096], ["Te", "2n", 0.2659, 0.5, 0.2915]], "relaxed_in": "r²SCAN+rVV10", "starting_structure": "a calculated one from the Alexandria database"}, "ground_state": {"method": "r²SCAN+rVV10", "program": "dft", "energy_above_hull_meV_per_atom": 0, "magnetic_order": "antiferromagnetic"}, "notes_on_the_results": {"notes": ["Electrons: 12.8 mₑ along b, 33.2 along a and 200 normal to the ab plane, with a harmonic mean of 26.5. Their density-of-states mass, with all bands and valleys, is 15.7 mₑ. At the edge's own wavevector, the next band of its spin lies 0.04 eV higher. Among the states within 0.1 eV of the edge, that vertical distance falls to zero.", "Holes: 6900 mₑ at 16° from c, 15000 at 16° from the normal to the bc plane and 19000 along b, with a harmonic mean of 11000. Their density-of-states mass, with all bands and valleys, is 23.8 mₑ. At the edge's own wavevector, the next band of its spin lies 0.80 eV lower. Among the states within 0.1 eV of the edge, that vertical distance is no smaller.", "The gap of these bands, 1.06 eV, is well under HSE06's, 2.25, so their edges may be other states than the real ones, or have other shapes.", "The conduction band may be cerium's 4f, which r²SCAN misplaces.", "The magnetic cell is twice as large as the crystal's primitive cell. That folds the bands, so the next band can be the same one, brought from another wavevector.", "The remaining notes are on the crystal's structure and ground state.", "Beside the open 4f shell of trivalent Ce, the gap in r²SCAN+rVV10 usually opens at the 4f levels, and one of this size was typically a third of HSE06's in our tests."], "on_the_method": {"known_error": "We have no test on magnets or on bands as narrow as its electrons' and holes', whose masses depend strongly on the functional, and whose real carriers often hop as small polarons."}}, "run_times": {"this_property": ["r²SCAN+rVV10 single point with band energies, 6 runs (16 atoms, 60 k-points, spin-polarised): from 81 s (bands at 1 k-point) to 3.7 min (bands at 186 k-points) on 16 vCPUs, summing to 14 min.", "BoltzTraP2, band interpolation and Boltzmann transport (16 atoms, 14 bands, 414 irreducible k-points): 5 s on 4 vCPUs (AMD EPYC).", "Together these used 3.7 vCPU-hours."]}}